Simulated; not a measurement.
{"formula": "GdCuSi", "space_group": "P6_3/mmc", "property": "relaxed structure and formation energy", "method": {"name": "r²SCAN", "program": "dft", "known_error": "On alloys and other crystals with few anions or none in our tests, it missed measured formation enthalpies by 0.05 eV per atom and volumes by 1.5% on average. Its competing phases and elements may have used one too. Put on one zero, their energies agreed within 0.13 meV per atom in nine of ten, but about one magnetic run in fifty ended in another state."}, "notes": ["A learned potential took the relaxation's first steps, and DFT finished it. No distortion of lower symmetry was looked for, except any that an order of spins or orbitals brings, so the crystal may be unstable against one.", "The hull is built from a list of measured and predicted phases of these elements, in the same method. Most of those were relaxed by a learned potential and then loosely by DFT, which in a few left the potential's cell as it was.", "In our tests the cohesive energies of 22 transition metals missed by 0.4 eV per atom on average, and a compound carries its elements' errors in proportion.", "The states at the Fermi level are averaged over about 0.1 eV.", "The formation energy is relative to ferromagnetic hcp Gd, fcc Cu and diamond Si.", "r²SCAN can choose the wrong magnetic order in a metal."], "caution": "Some of these results are doubtful; see the notes after them.", "structure": {"cell": {"a": 4.092, "c": 7.911}, "sites": [["Gd", "2a", 0, 0, 0], ["Cu", "2c", "1/3", "2/3", 0.25], ["Si", "2d", "1/3", "2/3", 0.75]], "relaxed_in": "r²SCAN", "before_relaxation": {"source": "a calculated one from the Materials Project", "space_group": "P6_3/mmc", "cell": {"a": 4.124, "c": 7.761}, "sites": [["Gd", "2a", 0, 0, 0], ["Cu", "2c", "1/3", "2/3", 0.25], ["Si", "2d", "1/3", "2/3", 0.75]]}}, "values": {"formation_energy_eV_per_atom": -0.681, "energy_above_hull_meV_per_atom": 0, "cohesive_energy_eV_per_atom": 4.88, "band_gap_eV": 0.0, "states_at_fermi_level_per_eV_per_atom": 0.46, "unenhanced_sommerfeld_coefficient_mJ_per_K2_per_mol_of_atoms": 1.08, "density_g_per_cm3": 7.2, "volume_Å3_per_atom": 19.12, "magnetic_order": "ferromagnetic", "kind_of_order_is_decided_in_this_method": false, "net_moment_μB_per_formula_unit": 7.2, "dimensions_of_bonding": 3, "is_polar": false, "nearest_neighbours_Å": {"Cu–Si": 2.36, "Gd–Cu": 3.08}, "neighbours": {"Gd": "6 Cu at 3.08 Å and 6 Si at 3.08 Å", "Cu": "3 Si at 2.36 Å and 6 Gd at 3.08 Å", "Si": "3 Cu at 2.36 Å and 6 Gd at 3.08 Å"}, "shortest_distances_of_other_pairs_Å": {"Gd–Gd": 3.96}, "lowest_mixture_of_other_formulas": [{"formula": "Gd3Cu4Si4", "space_group": "Immm", "share_of_atoms": 0.755, "formation_energy_eV_per_atom": -0.653, "structure_is_by_analogy": true}, {"formula": "Gd5Si3", "space_group": "I4/mcm", "share_of_atoms": 0.157, "formation_energy_eV_per_atom": -0.737, "structure_is_by_analogy": true}, {"formula": "GdCu2", "space_group": "Imma", "share_of_atoms": 0.088, "formation_energy_eV_per_atom": -0.202, "structure_is_from": "the Materials Project"}], "energy_above_that_mixture_meV_per_atom": -54}, "measured": ["The measured magnetic order is antiferromagnetic, at low temperature (quoted by Zhang and Shen, arXiv:1510.03503, 2015).", "The measured Néel temperature is 14 K (quoted by Zhang and Shen, arXiv:1510.03503, 2015).", "A real order can be non-collinear, or repeat over a longer distance than any of the few arrangements that are calculated.", "Measured on GdCuSi (AlB2 type, P6/mmm): saturation moment per atom 2.3 μB."], "notes_on_the_results": {"notes": ["The Gd₅Si₃ in the mixture lies 9 meV per atom below a measured form, which is in space group P6_3/mcm (COD 1533596).", "Learned potentials relaxed some other structures of this formula and put them higher, and DFT didn't calculate them, so one may still be lower. The nearest are in space groups P-6m2 and P-62m, and are estimated to lie about 10 and 120 meV per atom higher.", "The relaxed crystal is itself among the listed phases, one from the Materials Project, and the Materials Project or the COD lists a sample in its space group.", "The magnetic order is undecided, since the lowest states are too close to rank with confidence."]}, "run_times": {"relaxation_and_ground_state": ["r²SCAN single point, 9 runs (spin-polarised): from 7 s (6 atoms, 108 k-points) to 32 s (12 atoms, 300 k-points, light settings) on 4 vCPUs (AMD EPYC), summing to 2.3 min.", "r²SCAN single point, 8 runs (spin-polarised): from 12 s (12 atoms, 250 k-points, light settings) to 39 s (12 atoms, 300 k-points, light settings) on 16 vCPUs, summing to 3.5 min.", "r²SCAN relaxation, 4 runs (spin-polarised): from 9 s (6 atoms, 405 k-points, 7 steps) to 46 s (12 atoms, 576 k-points, 5 steps) on 16 vCPUs (AMD EPYC), summing to 98 s.", "r²SCAN single point with band energies (6 atoms, 1,152 k-points, bands at 168 k-points, spin-polarised): 13 s on 16 vCPUs (AMD EPYC).", "Together these used 95 vCPU-minutes."]}}